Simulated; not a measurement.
{"formula": "Fe3NiIr2", "space_group": "Cmmm", "property": "plasma frequency and Fermi velocity", "method": {"name": "r²SCAN", "program": "The DFT code and BoltzTraP2 26.3.1", "known_error": "In our tests on 28 metals, its plasma frequencies missed the measured ones by 13% in the median and were mostly too high, most of all in the magnets Fe and FeSn, at 1.7 and 2.6 times the measured."}, "notes": ["BoltzTraP2 interpolated the bands from 578 irreducible k-points. The sums over the Fermi surface are at 300 K, without spin–orbit coupling. The plasma frequency is Drude's, unscreened. All electrons are taken to have one mean free path λ, which isn't calculated. Correlations that make electrons heavier are left out.", "These are the figures of the magnetic order that is given, and can change much with that order.", "The remaining notes are on the crystal's structure and ground state.", "r²SCAN puts the magnetic metals Cr, Fe and Co too low in energy beside many of their compounds, so one that has been made can seem unstable, most of all where that element is among its competing phases.", "r²SCAN can give a metal moments that are too large, or that the real one lacks, and can choose the wrong order."], "structure": {"cell": {"a": 3.84, "b": 11.447, "c": 3.457}, "sites": [["Fe", "2a", 0, 0, 0], ["Fe", "4i", 0, 0.3363, 0], ["Ni", "2c", 0.5, 0, 0.5], ["Ir", "4j", 0, 0.1633, 0.5]], "relaxed_in": "r²SCAN", "starting_structure": "a calculated one from the Alexandria database"}, "values": {"plasma_frequency_eV": 4.12, "rms_fermi_velocity_1e5_m_per_s": 4.06, "resistivity_times_mean_free_path_1e-16_ohm_m2": 12.4, "lowest_plasma_frequency_eV": 3.06, "highest_plasma_frequency_eV": 5.59, "resistivity_times_mean_free_path_along_best_axis_1e-16_ohm_m2": 7.27, "resistivity_times_mean_free_path_along_worst_axis_1e-16_ohm_m2": 20.2}, "ground_state": {"method": "r²SCAN", "program": "dft", "energy_above_hull_meV_per_atom": 48, "magnetic_order": "antiferromagnetic"}, "notes_on_the_results": {"notes": ["The plasma frequency is 5.59 eV along c, 3.23 along a and 3.06 along b, with a root mean square of 4.12. On their own k-mesh, these sums have 0.50 states per eV and atom at the Fermi level.", "The resistivity times λ is 7.27 × 10⁻¹⁶ Ω m² along c, 18.4 along a and 20.2 along b, with a harmonic mean of 12.4."]}, "run_times": {"this_property": ["r²SCAN single point with band energies, 6 runs (12 atoms, 540 k-points, spin-polarised): from 21 s (bands at 249 k-points) to 52 s (bands at 320 k-points) on 16 vCPUs (AMD EPYC), summing to 3.6 min.", "BoltzTraP2, band interpolation and Boltzmann transport, 3 runs (12 atoms, 16 bands): from 5 s (93 irreducible k-points) to 8 s (578 irreducible k-points) on 4 vCPUs (AMD EPYC), summing to 18 s.", "Together these used 59 vCPU-minutes."]}}